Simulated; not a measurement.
{"material": "amorphous Al₆₈Hf₁₇Si₁₅ oxide", "family": "optical oxide films and glasses", "design": {"base": "Al", "second": "Si", "second_percent": 15, "third": "Hf", "third_percent": 17, "fourth": null, "fourth_percent": 0}, "nominal_atomic_percent": {"Al": 25.56, "Hf": 6.39, "O": 62.41, "Si": 5.64}, "method": "One cell of this glass, which learned potentials quenched from the melt and DFT then relaxed. One cell's values scatter about the glass's. Springs kept the hot anions from pairing. So fast a quench leaves more disorder than a real glass has, and the composition may really crystallise or unmix. VASP then calculated the cells in r²SCAN+rVV10 at one k-point, without spin. A cell counts as relaxed if no force is over 0.15 eV/Å. A learned potential proposes how the ions follow a strain or a field, and directions in which it slides are pinned. That can leave one cell's modulus a fifth too high. The moduli are Voigt's averages, an upper bound. Neighbours are counted within 1.32 times the cation's usual distance to its three nearest anions, and their means are over the cations. The mean bond length averages each kind of bond's median. The formation energy is from the elements' crystals and molecules, whose runs had their own cutoff and k-meshes, with no correction. The electrons' responses are plain r²SCAN's. The spectrum is of independent electrons on a finer mesh, with the empty bands raised by HSE06's shift. Tauc's line is fitted where α is 30,000 to 200,000 per cm, and no gap is given where it ends well below the cells' lowest transitions. The index is at 633 nm, from ε∞ in a finite field, with that spectrum's dispersion.", "check_against_measurements": {"summary": "Against measurements on dense films and bulk glasses of oxides and oxynitrides, this method's mean error, and its root-mean-square error in a change, were: density 1% low and 5% (45 cases); Young's modulus 18% low and 21% (29 cases); index 1% high and 3% (34 cases); dielectric constant κ 3% low and 37% (76 cases); Tauc gap 13% low and 23% (31 cases, and 1 with no value). Over amorphous materials of all sorts, they were 1% high and 2% for 50 bond lengths, and 1% high and 13% for 53 coordination numbers. No formation energy or thermal conductivity was compared.", "properties": {"density": {"bar": "met", "least_change_taken_as_resolved": "12%"}, "Young's modulus": {"bar": "missed, with an error in a change of 21% (23% among films), against a bar of 11% and 64% for predicting no change", "least_change_taken_as_resolved": "26%"}, "refractive index": {"bar": "missed, with an error in a change of 4.1% among films, against a bar of 3.5% and 19% for predicting no change", "least_change_taken_as_resolved": "7%"}, "dielectric constant κ": {"bar": "missed, with an error in a change of 37% (45% among films), against a bar of 15% and 90% for predicting no change", "least_change_taken_as_resolved": "57%"}, "Tauc gap": {"bar": "missed, with an error in a change of 23%, against a bar of 9% and 39% for predicting no change", "least_change_taken_as_resolved": "26%"}, "mean bond length": {"bar": "missed, with an error in a change of 2.7% among films, against a bar of 2% and 22% for predicting no change", "least_change_taken_as_resolved": "4%"}, "mean coordination number": {"bar": "missed, with an error in a change of 13% (15% among films), against a bar of 10% and 69% for predicting no change", "least_change_taken_as_resolved": "17%"}}}, "atoms_in_the_cell": {"Al": 26, "Hf": 6, "O": 63, "Si": 6}, "density_g_per_cm3": 4.016, "youngs_modulus_gpa": 140.643, "mean_coordination": 4.658, "mean_bond_length_angstrom": 1.836, "formation_energy_ev_per_atom": -3.246, "static_dielectric_constant": 7.987, "refractive_index": 1.688, "tauc_gap_ev": 6.083, "bulk_modulus_gpa": 117.072, "shear_modulus_gpa": 54.103, "electronic_dielectric_constant": 2.801, "hse06_gap_between_levels_at_gamma_ev": 5.424, "failures": [], "structure_from_the_learned_potential": {"cubic_cell_side_angstrom": 10.707, "positions_angstrom": {"Al": [[8.829, 6.619, 5.821], [10.008, 2.514, 6.069], [3.341, 3.362, 1.607], [0.782, 4.908, 7.82], [1.339, 7.39, 6.081], [1.497, 0.863, 8.768], [7.853, 6.221, 2.296], [7.291, 0.587, 2.229], [4.783, 5.409, 3.569], [1.31, 8.767, 3.669], [0.447, 4.966, 10.494], [4.333, 0.827, 8.47], [6.945, 3.666, 2.624], [9.459, 1.353, 3.491], [8.168, 4.296, 0.004], [7.894, 9.423, 7.229], [5.521, 2.355, 0.357], [1.756, 5.759, 2.851], [7.368, 7.209, 9.774], [5.139, 10.444, 5.906], [3.162, 9.772, 0.013], [4.582, 6.377, 9.128], [6.372, 10.211, 10.116], [3.853, 7.861, 4.64], [3.486, 5.186, 6.513], [3.249, 3.605, 9.239]], "Hf": [[5.012, 2.712, 5.503], [4.022, 0.112, 2.763], [7.202, 9.19, 4.214], [7.086, 1.917, 8.028], [5.391, 7.677, 1.489], [10.282, 7.874, 8.495]], "O": [[4.115, 3.619, 0.054], [9.652, 9.713, 7.192], [10.438, 8.163, 10.443], [1.778, 7.06, 4.158], [6.006, 10.426, 3.001], [7.239, 10.584, 8.592], [7.965, 8.121, 5.76], [3.908, 7.84, 8.55], [10.665, 1.217, 2.221], [0.621, 1.189, 10.23], [1.649, 4.313, 9.348], [6.773, 0.771, 0.581], [6.65, 8.553, 10.625], [4.805, 6.488, 0.117], [1.353, 8.359, 7.734], [6.816, 3.46, 0.847], [0.929, 0.618, 7.137], [1.731, 2.884, 1.285], [8.571, 4.534, 2.413], [0.408, 8.466, 2.252], [3.267, 4.748, 2.731], [0.483, 4.737, 3.334], [3.401, 3.557, 5.916], [8.975, 5.995, 4.174], [4.656, 10.432, 9.837], [8.127, 5.427, 6.821], [8.645, 2.017, 6.98], [0.247, 3.607, 6.908], [7.782, 2.092, 2.948], [6.36, 6.105, 8.664], [4.529, 2.016, 1.907], [2.405, 0.328, 1.24], [2.314, 8.28, 0.362], [4.28, 7.126, 3.053], [8.233, 8.031, 8.472], [2.945, 1.946, 8.637], [3.955, 10.168, 7.236], [4.379, 6.033, 5.24], [4.406, 9.396, 1.345], [4.431, 0.93, 4.691], [9.827, 3.984, 0.146], [7.931, 6.113, 0.374], [6.237, 5.521, 2.493], [8.536, 10.457, 3.235], [3.996, 4.943, 8.249], [9.522, 3.162, 4.448], [5.262, 8.9, 4.95], [7.66, 3.859, 9.007], [2.974, 8.187, 6.148], [5.672, 3.731, 3.925], [5.4, 1.311, 6.995], [10.585, 5.939, 9.005], [10.364, 6.945, 6.525], [6.195, 3.715, 6.991], [2.382, 10.046, 9.073], [1.902, 5.818, 6.786], [6.977, 10.366, 5.971], [0.576, 9.213, 5.214], [5.501, 2.024, 9.349], [1.054, 6.154, 1.108], [7.258, 7.846, 2.64], [2.903, 9.447, 3.704], [10.183, 0.898, 5.135]], "Si": [[1.077, 1.406, 1.064], [0.014, 10.424, 6.173], [9.672, 4.575, 3.656], [2.966, 8.892, 7.759], [7.063, 4.835, 7.81], [0.871, 7.857, 0.835]]}}, "structure_relaxed_by_dft": {"cubic_cell_side_angstrom": 10.684, "positions_angstrom": {"Al": [[8.812, 6.6, 5.794], [9.989, 2.507, 6.049], [3.332, 3.36, 1.6], [0.771, 4.913, 7.801], [1.336, 7.38, 6.073], [1.493, 0.863, 8.749], [7.862, 6.215, 2.302], [7.277, 0.584, 2.221], [4.777, 5.399, 3.567], [1.301, 8.742, 3.664], [0.447, 4.945, 10.469], [4.334, 0.833, 8.451], [6.922, 3.667, 2.623], [9.431, 1.357, 3.488], [8.157, 4.285, 0.019], [7.872, 9.401, 7.209], [5.511, 2.356, 0.354], [1.762, 5.752, 2.844], [7.35, 7.191, 9.756], [5.135, 10.424, 5.894], [3.151, 9.753, 0.02], [4.576, 6.354, 9.114], [6.356, 10.189, 10.1], [3.843, 7.848, 4.631], [3.48, 5.168, 6.496], [3.247, 3.599, 9.215]], "Hf": [[4.994, 2.7, 5.5], [4.009, 0.115, 2.758], [7.193, 9.173, 4.202], [7.085, 1.91, 8.03], [5.392, 7.662, 1.49], [10.245, 7.868, 8.471]], "O": [[4.108, 3.62, 0.053], [9.63, 9.693, 7.183], [10.392, 8.155, 10.419], [1.778, 7.043, 4.156], [5.995, 10.388, 2.984], [7.215, 10.551, 8.57], [7.961, 8.105, 5.746], [3.91, 7.82, 8.542], [10.638, 1.234, 2.221], [0.595, 1.172, 10.201], [1.653, 4.317, 9.32], [6.748, 0.78, 0.579], [6.637, 8.537, 10.608], [4.813, 6.455, 0.126], [1.346, 8.345, 7.73], [6.797, 3.463, 0.847], [0.94, 0.614, 7.117], [1.723, 2.893, 1.254], [8.566, 4.513, 2.386], [0.381, 8.44, 2.257], [3.263, 4.74, 2.725], [0.503, 4.721, 3.337], [3.374, 3.536, 5.907], [8.962, 5.989, 4.137], [4.641, 10.419, 9.827], [8.099, 5.406, 6.781], [8.609, 2.01, 6.929], [0.239, 3.598, 6.904], [7.747, 2.091, 2.954], [6.346, 6.094, 8.641], [4.516, 2.011, 1.9], [2.39, 0.334, 1.237], [2.297, 8.263, 0.366], [4.269, 7.111, 3.046], [8.2, 8.01, 8.445], [2.938, 1.944, 8.624], [3.962, 10.147, 7.229], [4.377, 6.022, 5.235], [4.387, 9.37, 1.349], [4.43, 0.92, 4.671], [9.815, 3.946, 0.135], [7.926, 6.103, 0.379], [6.247, 5.513, 2.513], [8.523, 10.44, 3.231], [3.995, 4.925, 8.227], [9.501, 3.149, 4.432], [5.253, 8.88, 4.942], [7.652, 3.861, 8.991], [2.97, 8.175, 6.14], [5.644, 3.718, 3.918], [5.403, 1.306, 6.982], [10.547, 5.927, 8.991], [10.344, 6.909, 6.512], [6.171, 3.702, 6.974], [2.379, 10.027, 9.057], [1.903, 5.81, 6.778], [6.97, 10.352, 5.949], [0.575, 9.175, 5.214], [5.484, 2.031, 9.324], [1.036, 6.139, 1.107], [7.252, 7.834, 2.631], [2.894, 9.419, 3.696], [10.171, 0.894, 5.119]], "Si": [[1.063, 1.411, 1.054], [0.017, 10.398, 6.161], [9.662, 4.555, 3.628], [2.964, 8.874, 7.748], [7.046, 4.822, 7.789], [0.849, 7.84, 0.834]]}}, "run_times": ["melt and quench on the learned potential PET-MAD-S 1.6 (with VASP's single points, to correct its pressure), 6 runs (101 to 104 atoms): 3,765 to 10,303 s each on 4 vCPUs (AMD EPYC, Intel Xeon).", "r²SCAN+rVV10 relaxation in VASP, 6 runs (101 to 104 atoms): 305 to 1,709 s each on 16 vCPUs (AMD EPYC).", "r²SCAN response to a field in VASP, 4 runs (101 to 104 atoms): 900 to 1,355 s each on 16 vCPUs (AMD EPYC, Intel Xeon).", "r²SCAN+rVV10 force constants in VASP, 4 runs (101 to 104 atoms): 488 to 834 s each on 16 vCPUs (AMD EPYC).", "r²SCAN+rVV10 elastic constants in VASP, 6 runs (101 to 104 atoms): 801 to 1,165 s each on 16 vCPUs (AMD EPYC).", "HSE06 levels in VASP, 4 runs (101 to 104 atoms): 133 to 155 s each on 16 vCPUs (AMD EPYC).", "r²SCAN optical spectrum in VASP, 4 runs (101 to 104 atoms): 442 to 1,004 s each on 16 vCPUs (AMD EPYC)."]}